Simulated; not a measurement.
{"formula": "ScMg2Pd9", "space_group": "P4/mmm", "property": "relaxed structure and formation energy", "method": {"name": "r²SCAN", "program": "dft", "known_error": "On alloys and other crystals with few anions or none in our tests, it missed measured formation enthalpies by 0.05 eV per atom and volumes by 1.5% on average. Its competing phases and elements may have used any of our builds. Put on one zero, their energies agreed within 0.13 meV per atom in nine of ten, but about one magnetic run in fifty ended in another state."}, "notes": ["A learned potential took the relaxation's first steps, and DFT finished it. No distortion of lower symmetry was looked for, except any that an order of spins or orbitals brings, so the crystal may be unstable against one.", "The hull is built from a list of measured and predicted phases of these elements, in the same method. Most of those were relaxed by a learned potential and then loosely by DFT, which in a few left the potential's cell as it was.", "In our tests the cohesive energies of 22 transition metals missed by 0.4 eV per atom on average, and a compound carries its elements' errors in proportion.", "The states at the Fermi level are averaged over about 0.1 eV.", "A label such as Pd1 counts that element's sites, in the structure's order.", "The formation energy is relative to hcp Sc (ferromagnetic in r²SCAN, unlike the real metal; the moments lower that metal by about 40 meV per Sc atom), hcp Mg and fcc Pd (ferromagnetic in r²SCAN, unlike the real metal; the moments lower that metal by about 10 meV per Pd atom).", "Our list of phases has no other structure of this formula, so none was compared."], "structure": {"cell": {"a": 3.951, "c": 11.818}, "sites": [["Sc", "1a", 0, 0, 0], ["Mg", "2g", 0, 0, 0.3356], ["Pd", "1c", 0.5, 0.5, 0], ["Pd", "2e", 0, 0.5, 0.5], ["Pd", "2h", 0.5, 0.5, 0.3335], ["Pd", "4i", 0, 0.5, 0.1683]], "relaxed_in": "r²SCAN", "before_relaxation": {"source": "a calculated one from the Alexandria database", "space_group": "P4/mmm", "cell": {"a": 3.985, "c": 11.936}, "sites": [["Sc", "1a", 0, 0, 0], ["Mg", "2g", 0, 0, 0.3357], ["Pd", "1c", 0.5, 0.5, 0], ["Pd", "2e", 0, 0.5, 0.5], ["Pd", "2h", 0.5, 0.5, 0.3339], ["Pd", "4i", 0, 0.5, 0.1683]]}}, "values": {"formation_energy_eV_per_atom": -0.593, "energy_above_hull_meV_per_atom": 10, "cohesive_energy_eV_per_atom": 4.29, "band_gap_eV": 0.0, "states_at_fermi_level_per_eV_per_atom": 0.96, "unenhanced_sommerfeld_coefficient_mJ_per_K2_per_mol_of_atoms": 2.26, "density_g_per_cm3": 9.46, "volume_Å3_per_atom": 15.37, "magnetic_order": "none", "dimensions_of_bonding": 3, "is_polar": false, "nearest_neighbours_Å": {"Mg–Pd": 2.77, "Pd–Pd": 2.78, "Sc–Pd": 2.79}, "neighbours": {"Sc": "12 Pd (4 at 2.79 and 8 at 2.80 Å) [cuboctahedron]", "Mg": "12 Pd (4 at 2.77, 4 at 2.79 and 4 at 2.80 Å) [cuboctahedron]", "Pd1": "4 Sc at 2.79 Å and 8 Pd at 2.80 Å [cuboctahedron]", "Pd2": "4 Mg at 2.77 Å and 8 Pd at 2.79 Å [cuboctahedron]", "Pd3": "8 Pd (4 at 2.78 and 4 at 2.79 Å) and 4 Mg at 2.79 Å [cuboctahedron]", "Pd4": "8 Pd (2 at 2.78, 4 at 2.79 and 2 at 2.80 Å), 2 Mg at 2.80 Å and 2 Sc at 2.80 Å [cuboctahedron]"}, "shortest_distances_of_other_pairs_Å": {"Mg–Mg": 3.89, "Sc–Sc": 3.95, "Sc–Mg": 3.97}, "lowest_mixture_of_other_formulas": [{"formula": "MgPd3", "space_group": "I4/mmm", "share_of_atoms": 0.667, "formation_energy_eV_per_atom": -0.471, "structure_is_from": "the Materials Project"}, {"formula": "ScPd3", "space_group": "Pm-3m", "share_of_atoms": 0.333, "formation_energy_eV_per_atom": -0.867, "structure_is_from": "the Materials Project"}], "energy_above_that_mixture_meV_per_atom": 10}, "notes_on_the_results": {"notes": ["The relaxed crystal is itself among the listed phases, one from Alexandria.", "No lower state came from starting with parallel or opposed spins."]}, "run_times": {"relaxation_and_ground_state": ["The learned potential PET-MAD, first guess at the structure, which DFT may not use (12 atoms): 18 s on 4 vCPUs (AMD EPYC).", "r²SCAN single point, 17 runs (12 atoms): from 10 s (50 k-points, spin-polarised) to 26 s (243 k-points, spin-polarised, light settings) on 4 vCPUs (AMD EPYC), summing to 5.8 min.", "r²SCAN single point, 4 runs (12 atoms, 243 k-points, spin-polarised, light settings): 12 to 17 s each on 16 vCPUs (AMD EPYC), summing to 58 s.", "r²SCAN relaxation (12 atoms, 196 k-points, 5 steps): 10 s on 16 vCPUs (AMD EPYC).", "r²SCAN single point with band energies (12 atoms, 256 k-points, bands at 126 k-points): 11 s on 16 vCPUs (AMD EPYC).", "Together these used 46 vCPU-minutes."]}}